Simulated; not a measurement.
{"formula": "VMnPd6", "space_group": "P4/mmm", "property": "relaxed structure and formation energy", "method": {"name": "r²SCAN", "program": "dft", "known_error": "On magnetic metals in our tests, it missed measured formation enthalpies by 0.08 eV per atom and volumes by 2% on average. Its competing phases and elements may have used one too. Put on one zero, their energies agreed within 0.13 meV per atom in nine of ten, but about one magnetic run in fifty ended in another state."}, "notes": ["A learned potential took the relaxation's first steps, and DFT finished it. No distortion of lower symmetry was looked for, except any that an order of spins or orbitals brings, so the crystal may be unstable against one.", "The hull is built from a list of measured and predicted phases of these elements, in the same method. Most of those were relaxed by a learned potential and then loosely by DFT, which in a few left the potential's cell as it was.", "In our tests the cohesive energies of 22 transition metals missed by 0.4 eV per atom on average, and a compound carries its elements' errors in proportion.", "The states at the Fermi level are averaged over about 0.1 eV.", "A label such as Pd1 counts that element's sites, in the structure's order.", "Our list of phases has no other structure of this formula, so none was compared.", "r²SCAN can give a metal moments that are too large, or that the real one lacks, and can choose the wrong order."], "values": {"formation_energy_eV_per_atom": -0.336, "energy_above_hull_meV_per_atom": 0, "cohesive_energy_eV_per_atom": 4.4, "band_gap_eV": 0.0, "states_at_fermi_level_per_eV_per_atom": 0.65, "unenhanced_sommerfeld_coefficient_mJ_per_K2_per_mol_of_atoms": 1.54, "density_g_per_cm3": 10.51, "volume_Å3_per_atom": 14.71, "magnetic_order": "antiferromagnetic", "kind_of_order_is_decided_in_this_method": true, "net_moment_μB_per_formula_unit": 0.0, "dimensions_of_bonding": 3, "is_polar": false, "nearest_neighbours_Å": {"Pd–Pd": 2.72, "V–Pd": 2.72, "Mn–Pd": 2.75}, "neighbours": {"V": "12 Pd (8 at 2.72 and 4 at 2.75 Å) [cuboctahedron]", "Mn": "12 Pd (4 at 2.75 and 8 at 2.78 Å) [cuboctahedron]", "Pd1": "8 Pd at 2.72 Å and 4 V at 2.75 Å [cuboctahedron]", "Pd2": "4 Mn at 2.75 Å and 8 Pd at 2.78 Å [cuboctahedron]", "Pd3": "2 V at 2.72 Å, 8 Pd (2 at 2.72, 4 at 2.75 and 2 at 2.78 Å) and 2 Mn at 2.78 Å [cuboctahedron]"}, "shortest_distances_of_other_pairs_Å": {"V–V": 3.89, "Mn–Mn": 3.89, "V–Mn": 3.89}, "lowest_mixture_of_other_formulas": [{"formula": "VMn2Pd9", "space_group": "P4/mmm", "share_of_atoms": 0.75, "formation_energy_eV_per_atom": -0.339, "structure_is_from": "Alexandria"}, {"formula": "VPd3", "space_group": "I4/mmm", "share_of_atoms": 0.25, "formation_energy_eV_per_atom": -0.278, "structure_is_from": "the Materials Project"}], "energy_above_that_mixture_meV_per_atom": -12}, "structure": {"cell": {"a": 3.888, "c": 7.784}, "sites": [["V", "1a", 0, 0, 0], ["Mn", "1b", 0, 0, 0.5], ["Pd", "1c", 0.5, 0.5, 0], ["Pd", "1d", 0.5, 0.5, 0.5], ["Pd", "4i", 0, 0.5, 0.2448]], "relaxed_in": "r²SCAN", "before_relaxation": {"source": "a calculated one from the Alexandria database", "space_group": "P4/mmm", "cell": {"a": 3.909, "c": 7.802}, "sites": [["V", "1a", 0, 0, 0], ["Mn", "1b", 0, 0, 0.5], ["Pd", "1c", 0.5, 0.5, 0], ["Pd", "1d", 0.5, 0.5, 0.5], ["Pd", "4i", 0, 0.5, 0.2426]]}}, "notes_on_the_results": {"notes": ["The formation energy is relative to bcc V, antiferromagnetic δ-Mn (lower in r²SCAN than its usual form) and fcc Pd (ferromagnetic in r²SCAN, unlike the real metal; the moments lower it by about 10 meV per atom).", "The relaxed crystal is itself among the listed phases, one from Alexandria."]}, "run_times": {"relaxation_and_ground_state": ["The learned potential PET-OMat, first guess at the structure, which DFT may not use (8 atoms): 10 s on 4 vCPUs (AMD EPYC).", "r²SCAN single point, 10 runs (spin-polarised): from 11 s (8 atoms, 72 k-points) to 54 s (16 atoms, 196 k-points, light settings) on 4 vCPUs (AMD EPYC), summing to 4.5 min.", "r²SCAN single point, 3 runs (16 atoms, spin-polarised): from 16 s (192 k-points, light settings) to 26 s (250 k-points, light settings) on 16 vCPUs (AMD EPYC), summing to 67 s.", "r²SCAN relaxation, 3 runs (spin-polarised): from 14 s (8 atoms, 300 k-points, 5 steps) to 20 s (8 atoms, 300 k-points, 4 steps) on 16 vCPUs (AMD EPYC), summing to 53 s.", "r²SCAN single point, 2 runs (8 atoms, spin-polarised): 32 s (384 k-points, light settings) and 99 s (810 k-points) on 4 vCPUs (AMD EPYC).", "r²SCAN single point with band energies (16 atoms, 392 k-points, bands at 100 k-points, spin-polarised): 44 s on 16 vCPUs (AMD EPYC).", "Together these used 71 vCPU-minutes."]}}